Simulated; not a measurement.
{"material": "amorphous SiO₂/largely crystalline HfO₂ with an oxide layer of 50% Ac and 50% Ce, at 3.6×10¹⁴ cations/cm²", "family": "thinner and thicker dipole layers between amorphous silica and largely crystalline hafnia", "design": {"dopant": "Ce", "codopant": "Ac", "share": 50, "cations": 4}, "added_cations_1e14_per_cm2": {"Ac": 1.81, "Ce": 1.81}, "method": "Learned potentials made this structure. NEP89 quenched the two films, and PET-MAD relaxed them, and then, with every mass set to 25 u, melted the middle of the stack at 5000 K, held it at 3200 K for 4.5 ps, cooled it to 1400 K in 9 ps and then to 100 K, and relaxed it. r²SCAN at 500 eV (PAW, Γ point, dipole correction) then relaxed it for up to 12 steps, towards 0.12 eV/Å. Atoms tagged 0 stayed where the potentials put them, and those tagged 2 moved as one body. The undoped stacks' and crystalline oxides' values were calculated beforehand in the DFT code, with the same PAW files. A threshold shift is the vacuum step of a blank, which is the same stack with a layer of HfO₂, less this stack's. The blank's layer has as many cations as this one. What HSE06 adds to the blank is taken from a blank with eight. No cell was tested for whether bonds still join the silica to the hafnia.", "check_against_measurements": "At this dose the method failed its check. With La, Al and Y, mean shifts from the blank were 0.165 V off, where predicting no shift gives 0.166, though the three came out in the measured order. From the stack with no layer, which wasn't the check's zero, they were 0.05 V off. The measured values were interpolated or scaled from other doses, and the other elements and quantities are unchecked at this one. No measured shift was compared for Ac. No measured shift was compared for Ce.", "limits": "There is no silicon channel, gate metal or fixed charge, and the layer was put at the interface by hand. The potentials have no explicit long-range electrostatics. PET-MAD's energies favour large dipoles more than r²SCAN's do, so it probably exaggerates differences between layers. The slab's free faces can set its gap. The melt's height is fixed by an assumed volume for each oxide, which the added thickness mostly repeats.", "note": "This is one small glass. Its step scatters from glass to glass by 0.6 to 1.2 V, depending on the layer, so only the mean of many is a prediction. A state's shares are as the DFT code divides it among the atoms, and another division would give other shares.", "zero_of_the_shifts": "The blank only adds HfO₂ to HfO₂, which should shift nothing, yet its vacuum step lies 0.21 ± 0.05 V from that of the stack with no layer, for an unknown cause. So the zero of these shifts is unsure by about that much, and those from the blank were mostly more negative than the measured ones.", "threshold_shift_of_all_cells_V": {"mean": -0.385, "standard_error": 0.079, "cells": 124, "mean_from_the_stack_with_no_layer": -0.179}, "r2SCAN": {"vacuum_step_hafnia_less_silica_eV": -0.992, "slab_gap_eV": 1.599, "highest_filled_state_shares": {"Si": 0.0, "O": 0.96, "Hf": 0.04, "Ac": 0.0, "Ce": 0.0}, "lowest_empty_state_shares": {"Si": 0.0, "O": 0.03, "Hf": 0.0, "Ac": 0.0, "Ce": 0.97}, "threshold_shift_V": -0.664, "largest_force_left_eV_per_angstrom": 0.069, "dopants": {"Ac": {"effective_coordination_number": 5.86, "oxygen_bond_angstrom": 2.602, "share_of_its_oxygens_on_Si": 0.5, "share_of_its_oxygens_on_Hf": 0.79}, "Ce": {"effective_coordination_number": 4.83, "oxygen_bond_angstrom": 2.187, "share_of_its_oxygens_on_Si": 0.6, "share_of_its_oxygens_on_Hf": 0.6}}, "Si_O_Si_bridges": 41, "oxygens_on_one_Si": 14, "O_O_bonds": 0}, "structure_from_the_learned_potentials": {"cell_angstrom": [10.5, 10.5, 28.0], "elements": "Si O O Si O O Si O O O O O O O O O O O Si Si O Si O O O O Si Si O O Si O O Si Si O Si O Si Si O O O O Si Si O O O O O O O Si Si O O O Si Si Si O O Si O O O Si O O O Si O O O O Hf O O O O Hf O O O O Hf O O O O O O Hf O Hf O O Hf O O O O Hf Hf Hf Hf Hf O Hf Hf Hf Hf O Hf Hf Hf O Hf O O O O Hf O Hf O O O O O O O O O O Hf O O Hf O Hf O O O O Ac O Ce Ac O Ce O O O", "tags": "00100110100011011001000010011011101100100111100001101101110010010111010111121121111211222212122221221222112121112122112211122111221212221122211211111111111", "positions_angstrom": [[9.808, 4.388, 5.987], [6.827, 3.411, 7.781], [1.151, 5.327, 12.615], [0.954, 9.727, 6.434], [6.502, 7.398, 5.438], [1.859, 10.034, 10.677], [2.918, 4.44, 9.028], [2.878, 5.903, 8.343], [8.581, 7.511, 9.776], [0.759, 0.532, 5.448], [5.803, 4.938, 5.99], [9.678, 7.114, 7.442], [2.719, 4.756, 10.612], [5.981, 3.083, 12.675], [9.866, 4.404, 7.602], [3.332, 8.562, 9.01], [8.944, 7.862, 12.219], [4.779, 7.23, 7.275], [6.358, 0.833, 6.422], [7.735, 7.659, 11.186], [8.28, 4.0, 5.592], [10.03, 7.358, 5.879], [0.396, 3.266, 5.494], [7.738, 0.859, 7.321], [6.017, 4.583, 10.266], [0.888, 8.255, 5.753], [6.811, 3.658, 6.184], [1.381, 5.643, 11.08], [10.314, 0.785, 11.796], [4.859, 0.7, 7.138], [0.109, 4.006, 8.986], [4.357, 9.68, 11.206], [5.87, 9.05, 13.408], [3.263, 0.778, 7.573], [5.814, 3.475, 9.101], [4.788, 6.746, 9.962], [3.914, 7.117, 8.618], [10.159, 9.804, 7.456], [6.586, 2.108, 11.533], [6.037, 6.415, 6.633], [4.265, 3.652, 8.6], [8.181, 2.288, 11.465], [6.006, 2.133, 10.005], [1.623, 3.637, 8.546], [5.783, 9.665, 11.928], [0.844, 1.93, 6.299], [7.196, 6.24, 7.792], [6.655, 10.052, 5.441], [10.175, 5.834, 5.312], [0.799, 2.569, 14.506], [0.168, 5.231, 10.037], [2.39, 1.992, 6.862], [1.489, 7.24, 10.807], [0.575, 2.48, 16.129], [7.415, 8.677, 5.835], [6.844, 6.449, 11.697], [10.06, 2.789, 9.873], [3.417, 0.724, 9.17], [9.21, 0.554, 7.968], [8.287, 7.394, 8.21], [9.439, 1.604, 10.734], [6.299, 2.237, 5.578], [8.869, 8.301, 5.191], [3.297, 9.834, 10.015], [10.222, 1.77, 7.499], [4.016, 2.992, 14.545], [6.324, 0.651, 12.119], [5.399, 5.82, 11.167], [7.6, 8.695, 7.478], [9.102, 0.421, 9.587], [2.43, 9.941, 7.102], [5.636, 2.865, 14.259], [10.009, 3.595, 16.539], [6.371, 4.045, 15.12], [6.205, 5.252, 19.103], [6.191, 9.043, 22.798], [9.581, 8.023, 14.181], [9.737, 5.699, 18.987], [2.692, 9.046, 22.8], [4.973, 2.506, 17.242], [0.431, 8.913, 15.574], [0.989, 6.87, 18.697], [4.767, 5.517, 16.846], [4.437, 6.64, 20.795], [3.138, 7.4, 15.088], [6.06, 1.37, 14.809], [4.435, 2.642, 22.371], [9.689, 6.604, 22.756], [0.939, 9.365, 20.986], [2.689, 3.791, 22.809], [0.116, 0.962, 16.443], [6.186, 1.349, 22.742], [2.566, 0.105, 14.996], [2.689, 10.48, 21.266], [0.931, 1.394, 20.786], [6.191, 10.48, 21.269], [4.435, 1.39, 20.786], [5.596, 9.155, 16.06], [9.69, 10.484, 21.272], [9.691, 9.048, 22.804], [7.688, 2.933, 18.003], [4.44, 9.363, 20.98], [7.939, 1.393, 20.79], [4.441, 7.896, 22.376], [9.932, 9.672, 17.3], [6.226, 4.021, 17.187], [0.936, 2.642, 22.376], [3.575, 1.691, 16.14], [6.184, 3.791, 22.799], [9.666, 5.487, 16.622], [7.798, 6.737, 18.705], [7.856, 1.14, 18.626], [7.942, 7.896, 22.377], [9.983, 6.161, 14.805], [6.187, 5.231, 21.275], [2.688, 5.232, 21.282], [4.462, 6.379, 18.599], [8.962, 10.187, 14.232], [0.94, 7.898, 22.381], [9.687, 1.352, 22.747], [6.117, 7.822, 18.657], [1.192, 8.774, 18.002], [1.087, 6.038, 16.924], [9.689, 5.234, 21.283], [7.942, 6.642, 20.794], [2.458, 8.906, 16.196], [9.562, 0.111, 19.067], [6.197, 0.17, 19.132], [7.94, 4.116, 20.989], [7.943, 9.365, 20.984], [2.633, 5.733, 19.161], [2.689, 6.603, 22.752], [7.762, 8.028, 14.961], [2.685, 1.349, 22.737], [0.938, 4.118, 20.994], [6.192, 6.6, 22.747], [7.072, 10.077, 14.969], [7.676, 5.672, 16.98], [4.434, 4.113, 20.984], [7.937, 2.645, 22.376], [9.686, 3.793, 22.808], [5.132, 9.47, 17.901], [9.201, 7.808, 17.706], [0.935, 6.645, 20.798], [6.828, 8.948, 10.912], [3.657, 8.026, 17.821], [2.176, 5.133, 14.594], [3.503, 0.014, 17.343], [0.204, 8.89, 10.915], [5.624, 6.821, 14.658], [2.056, 2.805, 16.727], [0.566, 0.424, 13.931], [7.952, 10.455, 16.906], [4.613, 5.776, 12.57], [0.62, 8.92, 13.005]]}, "structure_after_r2SCAN": {"cell_angstrom": [10.5, 10.5, 28.0], "elements": "Si O O Si O O Si O O O O O O O O O O O Si Si O Si O O O O Si Si O O Si O O Si Si O Si O Si Si O O O O Si Si O O O O O O O Si Si O O O Si Si Si O O Si O O O Si O O O Si O O O O Hf O O O O Hf O O O O Hf O O O O O O Hf O Hf O O Hf O O O O Hf Hf Hf Hf Hf O Hf Hf Hf Hf O Hf Hf Hf O Hf O O O O Hf O Hf O O O O O O O O O O Hf O O Hf O Hf O O O O Ac O Ce Ac O Ce O O O", "tags": "00100110100011011001000010011011101100100111100001101101110010010111010111121121111211222212122221221222112121112122112211122111221212221122211211111111111", "positions_angstrom": [[9.808, 4.388, 5.987], [6.827, 3.411, 7.781], [1.088, 5.313, 12.632], [0.954, 9.727, 6.434], [6.502, 7.398, 5.438], [1.655, 10.012, 10.394], [2.914, 4.439, 9.034], [2.878, 5.903, 8.343], [8.535, 7.571, 9.778], [0.759, 0.532, 5.448], [5.803, 4.938, 5.99], [9.678, 7.114, 7.442], [2.705, 4.742, 10.617], [5.784, 2.969, 12.601], [9.866, 4.404, 7.602], [3.386, 8.574, 9.021], [8.708, 8.065, 12.199], [4.779, 7.23, 7.275], [6.358, 0.833, 6.422], [7.582, 7.694, 11.128], [8.28, 4.0, 5.592], [10.03, 7.358, 5.879], [0.396, 3.266, 5.494], [7.738, 0.859, 7.321], [6.025, 4.508, 10.271], [0.888, 8.255, 5.753], [6.811, 3.658, 6.184], [1.383, 5.628, 11.111], [10.252, 0.797, 11.77], [4.859, 0.7, 7.138], [0.104, 4.02, 8.994], [4.12, 9.798, 11.289], [5.692, 9.001, 13.34], [3.263, 0.778, 7.573], [5.805, 3.431, 9.09], [4.796, 6.676, 9.928], [3.914, 7.117, 8.618], [10.159, 9.804, 7.456], [6.513, 2.039, 11.496], [6.037, 6.415, 6.633], [4.265, 3.652, 8.6], [8.103, 2.295, 11.448], [5.97, 2.06, 9.954], [1.615, 3.63, 8.562], [5.606, 9.643, 11.877], [0.844, 1.93, 6.299], [7.196, 6.24, 7.792], [6.655, 10.052, 5.441], [10.175, 5.834, 5.312], [0.492, 2.545, 14.477], [0.172, 5.258, 10.034], [2.39, 1.992, 6.862], [1.51, 7.232, 10.849], [0.315, 2.445, 16.103], [7.415, 8.677, 5.835], [6.868, 6.377, 11.621], [10.014, 2.816, 9.877], [3.407, 0.752, 9.168], [9.21, 0.554, 7.968], [8.287, 7.394, 8.21], [9.374, 1.623, 10.717], [6.299, 2.237, 5.578], [8.869, 8.301, 5.191], [3.19, 9.857, 9.98], [10.222, 1.77, 7.499], [3.735, 2.938, 14.436], [6.348, 0.547, 12.051], [5.406, 5.76, 11.141], [7.6, 8.695, 7.478], [9.042, 0.439, 9.578], [2.43, 9.941, 7.102], [5.357, 2.816, 14.173], [9.711, 3.511, 16.531], [6.071, 3.989, 15.062], [5.774, 5.23, 19.005], [5.744, 9.062, 22.707], [9.322, 8.001, 14.172], [9.283, 5.645, 18.893], [2.246, 9.064, 22.708], [4.694, 2.428, 17.16], [0.09, 8.884, 15.563], [0.496, 6.884, 18.624], [4.316, 5.447, 16.754], [3.991, 6.659, 20.704], [2.828, 7.415, 15.069], [5.734, 1.317, 14.731], [3.989, 2.661, 22.28], [9.242, 6.623, 22.665], [0.493, 9.384, 20.895], [2.242, 3.81, 22.718], [-0.092, 0.919, 16.423], [5.74, 1.368, 22.651], [2.283, 0.071, 14.914], [2.243, 10.499, 21.175], [0.485, 1.413, 20.695], [5.745, 10.499, 21.178], [3.988, 1.408, 20.695], [5.329, 9.178, 16.01], [9.244, 10.503, 21.181], [9.244, 9.066, 22.713], [7.349, 3.001, 17.948], [3.994, 9.382, 20.889], [7.493, 1.412, 20.699], [3.994, 7.915, 22.285], [9.597, 9.708, 17.298], [5.843, 4.015, 17.121], [0.49, 2.661, 22.285], [3.299, 1.636, 16.036], [5.737, 3.81, 22.708], [9.259, 5.374, 16.539], [7.394, 6.732, 18.619], [7.455, 1.188, 18.542], [7.495, 7.915, 22.286], [9.584, 6.106, 14.741], [5.741, 5.25, 21.184], [2.241, 5.25, 21.191], [4.025, 6.355, 18.51], [8.716, 10.216, 14.176], [0.493, 7.917, 22.29], [9.241, 1.37, 22.656], [5.708, 7.794, 18.599], [0.843, 8.783, 17.981], [0.636, 6.041, 16.858], [9.243, 5.253, 21.192], [7.496, 6.661, 20.703], [2.116, 8.89, 16.159], [9.16, 0.175, 19.009], [5.812, 0.179, 19.038], [7.493, 4.135, 20.898], [7.497, 9.384, 20.893], [2.183, 5.764, 19.067], [2.243, 6.622, 22.661], [7.537, 8.065, 14.986], [2.239, 1.368, 22.646], [0.492, 4.136, 20.903], [5.746, 6.619, 22.656], [6.82, 10.078, 14.913], [7.278, 5.713, 16.861], [3.988, 4.132, 20.893], [7.491, 2.664, 22.285], [9.24, 3.812, 22.717], [4.783, 9.449, 17.831], [8.856, 7.876, 17.825], [0.489, 6.664, 20.707], [6.511, 8.836, 10.784], [3.303, 8.017, 17.727], [1.962, 5.08, 14.731], [3.157, -0.002, 17.274], [0.124, 8.804, 10.944], [5.363, 6.818, 14.64], [1.812, 2.811, 16.639], [0.293, 0.425, 13.911], [7.663, 10.528, 16.823], [4.614, 5.741, 12.529], [0.445, 8.884, 13.013]]}, "run_times": ["melt and quench of 2 cells with the learned potential PET-MAD, 64 runs (155 atoms): 1,849 to 4,348 s each on 4 vCPUs (AMD EPYC, Intel Xeon).", "r²SCAN relaxation, 128 runs (155 atoms): 403 to 8,822 s each on 16 vCPUs (AMD EPYC, Intel Xeon).", "HSE06 single point, 4 runs (155 atoms): 722 to 1,228 s each on 16 vCPUs (AMD EPYC, Intel Xeon)."]}